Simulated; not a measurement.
{"formula": "K3LaBi2S6", "space_group": "C2/m", "property": "spin–orbit splittings at the band edges", "method": {"name": "r²SCAN with spin–orbit coupling", "program": "dft", "known_error": "In our tests on 11 semiconductors with no atom heavier than tellurium, r²SCAN's split-off energies were typically 5% under the measured ones (in Carrier and Wei, arXiv:cond-mat/0403409), while its gaps are usually too narrow, and its spin splittings have had only one test against measurement (Sakano et al., arXiv:1205.3005)."}, "notes": ["The bands, and so the gap, were made self-consistent with spin–orbit coupling, with no atom moved.", "The crystal has an inversion, which with time reversal keeps every level twofold, so no band's spins are split.", "Coordinates of k are in the reciprocal axes of the conventional cell.", "The remaining notes are on the crystal's structure and ground state.", "Without spin–orbit coupling, the gap in r²SCAN+rVV10 of a compound of Pb, Bi or Po can be far wider than the real one, as it is in PbTe and Bi₂Te₃.", "With spin–orbit coupling a gap in r²SCAN+rVV10 is usually too narrow, so it needn't be nearer the real one than the gap without."], "structure": {"cell": {"a": 7.21, "b": 12.488, "c": 7.691, "beta": 108.22}, "sites": [["K", "2a", 0, 0, 0], ["K", "4g", 0, 0.3327, 0], ["La", "2d", 0, 0.5, 0.5], ["Bi", "4h", 0, 0.1667, 0.5], ["S", "4i", 0.2328, 0, 0.7137], ["S", "8j", 0.2403, 0.3307, 0.7132]], "relaxed_in": "r²SCAN+rVV10", "starting_structure": "a calculated one from the Alexandria database"}, "values": {"r²SCAN_gap_without_the_coupling_eV": 2.68, "r²SCAN_gap_with_the_coupling_eV": 2.04, "valence_top_at": "Γ", "conduction_bottom_at": "zone-boundary point k = (0, 0, 0.5)", "valence_spin_splitting_meV": 0, "valence_spin_splitting_coefficient_α_eV_Å": 0, "conduction_spin_splitting_meV": 0, "conduction_spin_splitting_coefficient_α_eV_Å": 0}, "ground_state": {"method": "r²SCAN+rVV10", "program": "dft", "energy_above_hull_meV_per_atom": 0, "magnetic_order": "none"}, "notes_on_the_results": {"notes": ["Without the coupling, neither edge is a threefold level that lies clear of the other bands, so no split-off energy is given."]}, "run_times": {"this_property": ["r²SCAN single point, 2 runs (12 atoms): 7 s (30 k-points) and 24 s (5×5×5 k-mesh) on 4 vCPUs (Intel Xeon).", "r²SCAN single point with band energies (12 atoms, 30 k-points, bands at 76 k-points): 8 s on 16 vCPUs (AMD EPYC).", "r²SCAN single point with band energies (12 atoms, 30 k-points, bands at 40 k-points): 21 s on 4 vCPUs (Intel Xeon).", "r²SCAN+SOC single point with band energies (12 atoms, 30 k-points, with a search for the band edges over many further k-points): 12 s on 16 vCPUs (AMD EPYC).", "Together these used 8.8 vCPU-minutes."]}}